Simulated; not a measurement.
{"formula": "Ba3SiO5", "space_group": "I4/mcm", "property": "band gap under pressure", "method": {"name": "r²SCAN, from cells of slightly less and more volume with the shape and atoms relaxed, at 0 K", "program": "dft", "known_error": "In our tests of r²SCAN on nine mostly stiff crystals without moments, the gap's dE/d ln V was on average 1.0 eV from the measured one and its dE/dP 7 meV per GPa, though a soft crystal's error per GPa can be many times that."}, "notes": ["The remaining notes are on the crystal's structure and ground state.", "The gap in r²SCAN is typically 20 to 30% too narrow, by our tests."], "structure": {"cell": {"a": 7.299, "c": 11.274}, "sites": [["Ba", "4a", 0, 0, 0.25], ["Ba", "8h", 0.1825, 0.6825, 0], ["Si", "4b", 0, 0.5, 0.25], ["O", "4c", 0, 0, 0], ["O", "16l", 0.1272, 0.6272, 0.3373]], "relaxed_in": "r²SCAN", "starting_structure": "a measured one from the Crystallography Open Database"}, "values": {"gap_slope_with_pressure_meV_per_GPa": -25.4, "gap_slope_with_log_volume_eV": 2.11, "least_direct_gap_slope_with_log_volume_eV": 2.09, "hydrostatic_bulk_modulus_GPa": 83.1}, "ground_state": {"method": "r²SCAN", "program": "dft", "energy_above_hull_meV_per_atom": 0, "band_gap_eV": 4.01, "magnetic_order": "none"}, "notes_on_the_results": {"notes": ["With 2% less and more volume (steps of 0.02 in ln V), and the shape and atoms relaxed, the pressure changes by +1.74 and −1.59 GPa, which is a bulk modulus of 83.1 GPa. Each 1% of volume changes a by 0.40% and c by 0.19%.", "The r²SCAN gap changes by −42 meV when squeezed and by +42 meV when stretched, so dE/d ln V is 2.11 eV and dE/dP is −25.4 meV per GPa.", "The least direct gap changes by −42 meV when squeezed and by +42 meV when stretched, so its dE/d ln V is 2.09 eV and its dE/dP is −25.2 meV per GPa."]}, "run_times": {"this_property": ["r²SCAN relaxation in a fixed cell, 5 runs (18 atoms, 5×5×5 k-mesh): from 5 s (1 step) to 23 s (6 steps) on 16 vCPUs (AMD EPYC), summing to 59 s.", "r²SCAN single point with band energies, 3 runs (18 atoms, bands at 32 k-points): from 7 s (3×3×3 k-mesh) to 8 s (32 k-points) on 4 vCPUs (AMD EPYC), summing to 23 s.", "Together these used 17 vCPU-minutes."]}}